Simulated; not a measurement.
{"material": "amorphous Nb₀.₉Mg₀.₁O₂.₀₁N₀.₂₂ on GaN", "family": "amorphous insulators on GaN and silicon carbide", "design": {"channel": "GaN", "host": "Nb", "guest": "Mg", "share": 0.1, "nitrogen": 0.1}, "what": "one cell of amorphous Nb₀.₉Mg₀.₁O₂.₀₁N₀.₂₂", "formula": "Mg3Nb27N7O60", "method": "Quenched from the melt with the learned potential PET-MAD, which also gave the vibrations, and relaxed with its cell in r²SCAN (our DFT code). The gap with vibrations is from one snapshot, so its difference from the gap at rest is noisy. A gap is at Γ. It passes over one filled level for every 20 anions, and up to as many empty ones that are spread over fewer than ten atoms. The optical permittivity is from r²SCAN in VASP.", "check_against_measurements": {"summary": "Barriers for holes were compared with 18 photoemission values from three groups, mostly of simple oxides on GaN. A change of insulator within one group's values was 0.63 eV off, against 1.03 eV for predicting no change, but among the metal oxides alone it was hardly better than predicting no change. Barriers for electrons failed the same check (1.6 eV off, no better than no change), and oxynitrides, the interface's own dipole and the other properties are unchecked.", "properties": {"barrier for holes": {"bar": "missed, with an error in a change of 0.63 eV, where 0.5 was allowed and predicting no change gives 1.03", "least_change_taken_as_resolved": "0.65 eV"}}, "failed": {"barrier for electrons": "an error in a change of 1.63 eV, against a bar of 0.50 and 1.60 for predicting no change"}}, "known_limit": "Against 12 measured cases on GaN and SiC, ten of this method's conduction edges were within about 0.8 eV, as often high as low. MgO's was about 3 eV too low, and that of an oxide of Al and Ti 1.5 eV too high. So a change in the barrier for electrons between insulators was no better than predicting none.", "caveats": ["By our own rule, a cell is partly crystallised if its cations' strongest Bragg peak is over half a perfect crystal's. Glassy ones have 0.15 to 0.4 of it, and some lie between.", "The hybrid's gaps of these glasses can miss those of real films by about 2 eV either way. Silica's is 9.9 eV against a measured 8.9 (Afanas'ev and Stesmans, 2000), and MgO's barriers on GaN are 2.3 eV for holes and 0.1 for electrons, against a measured 1.2 and 2.8 (Supardan and colleagues, 2019)."], "quench_ps": 13.8, "partly_crystallised": false, "gap_ev": {"r2scan": 3.095, "hse06": 3.986, "dielectric_dependent_pbe0": 4.975, "dielectric_dependent_pbe0_with_vibrations": 4.954}, "cations": {"Mg": {"anions_around": 4.667, "median_bond_angstrom": 2.078}, "Nb": {"anions_around": 5.148, "median_bond_angstrom": 1.947}}, "largest_force_left_ev_angstrom": 0.026, "structure_from_learned_potential": {"lattice_angstrom": [[12.319, 0.0, 0.0], [0.0, 12.319, 0.0], [0.0, 0.0, 12.319]], "sites_fractional": [["O", 0.4755, 0.6691, 0.141], ["Nb", 0.6915, 0.898, 0.0235], ["Mg", 0.623, 0.1821, 0.9754], ["Mg", 0.9987, 0.8461, 0.4712], ["O", 0.6999, 0.5595, 0.8723], ["O", 0.3505, 0.9116, 0.4311], ["O", 0.9125, 0.2987, 0.1816], ["Nb", 0.613, 0.4695, 0.5872], ["O", 0.0008, 0.1597, 0.4474], ["Nb", 0.846, 0.9069, 0.6959], ["O", 0.2616, 0.3633, 0.521], ["O", 0.1728, 0.7403, 0.7968], ["Nb", 0.8042, 0.1292, 0.7848], ["O", 0.4765, 0.1379, 0.0073], ["O", 0.7078, 0.4258, 0.4774], ["O", 0.8257, 0.2835, 0.3636], ["O", 0.3361, 0.8674, 0.1832], ["Nb", 0.7679, 0.9509, 0.3189], ["O", 0.6588, 0.8688, 0.375], ["O", 0.0637, 0.3282, 0.6254], ["O", 0.3039, 0.7226, 0.3471], ["Nb", 0.987, 0.2528, 0.3197], ["O", 0.5158, 0.7047, 0.386], ["Nb", 0.1568, 0.659, 0.3409], ["O", 0.7919, 0.9051, 0.1669], ["Nb", 0.9798, 0.5005, 0.9276], ["Nb", 0.3605, 0.4781, 0.4621], ["N", 0.8573, 0.1967, 0.6577], ["O", 0.7012, 0.2292, 0.8386], ["O", 0.1945, 0.0213, 0.2771], ["O", 0.313, 0.7125, 0.0053], ["O", 0.4846, 0.4078, 0.5393], ["O", 0.6823, 0.073, 0.2475], ["N", 0.6449, 0.7787, 0.9354], ["Nb", 0.1406, 0.7002, 0.6533], ["Nb", 0.3603, 0.0604, 0.9621], ["O", 0.5598, 0.8774, 0.1149], ["O", 0.593, 0.3598, 0.9674], ["N", 0.939, 0.9654, 0.5799], ["Nb", 0.7708, 0.191, 0.2189], ["O", 0.2446, 0.7704, 0.5699], ["O", 0.9187, 0.214, 0.8674], ["O", 0.0126, 0.147, 0.0512], ["Nb", 0.8888, 0.1023, 0.533], ["Nb", 0.1733, 0.6982, 0.9487], ["Nb", 0.1094, 0.0748, 0.1479], ["Nb", 0.9203, 0.2648, 0.0197], ["O", 0.1051, 0.2061, 0.2389], ["N", 0.4129, 0.4946, 0.3199], ["Nb", 0.2595, 0.8936, 0.3192], ["O", 0.8871, 0.6161, 0.965], ["O", 0.7434, 0.8274, 0.581], ["O", 0.123, 0.5525, 0.6141], ["O", 0.127, 0.8252, 0.3686], ["O", 0.825, 0.391, 0.9582], ["Nb", 0.5081, 0.6011, 0.2725], ["Nb", 0.6449, 0.7618, 0.4995], ["O", 0.8256, 0.764, 0.7644], ["N", 0.1241, 0.5608, 0.9324], ["O", 0.6773, 0.3219, 0.2319], ["O", 0.0181, 0.7665, 0.6133], ["O", 0.0219, 0.9493, 0.1458], ["O", 0.3284, 0.0996, 0.8322], ["Nb", 0.9353, 0.828, 0.095], ["O", 0.6259, 0.6185, 0.5826], ["Nb", 0.3859, 0.7484, 0.4924], ["O", 0.2041, 0.5294, 0.4116], ["O", 0.0654, 0.7774, 0.0238], ["O", 0.0399, 0.3753, 0.3998], ["O", 0.8965, 0.9933, 0.8097], ["O", 0.8934, 0.7075, 0.1844], ["N", 0.8418, 0.8327, 0.9799], ["O", 0.7359, 0.0128, 0.692], ["O", 0.6546, 0.4103, 0.7164], ["O", 0.7789, 0.0512, 0.4419], ["O", 0.9566, 0.4558, 0.79], ["Nb", 0.7689, 0.7032, 0.892], ["Nb", 0.6935, 0.4043, 0.878], ["Mg", 0.9596, 0.307, 0.7371], ["O", 0.0054, 0.6607, 0.4076], ["O", 0.2265, 0.0676, 0.0564], ["O", 0.0247, 0.3742, 0.011], ["O", 0.5088, 0.8089, 0.5622], ["O", 0.4009, 0.9074, 0.9618], ["N", 0.3812, 0.6054, 0.5421], ["O", 0.137, 0.6353, 0.205], ["Nb", 0.8753, 0.6677, 0.3297], ["Nb", 0.4263, 0.8101, 0.0785], ["O", 0.861, 0.5132, 0.2981], ["Nb", 0.7442, 0.4188, 0.3274], ["O", 0.684, 0.0246, 0.9485], ["Nb", 0.1218, 0.4165, 0.5274], ["O", 0.8956, 0.1099, 0.2645], ["O", 0.7709, 0.1968, 0.0643], ["O", 0.7502, 0.6723, 0.4107], ["O", 0.6411, 0.5286, 0.2728], ["O", 0.88, 0.8439, 0.3603]]}, "structure_after_r2scan": {"lattice_angstrom": [[12.22, -0.433, -0.337], [-0.433, 11.988, -0.005], [-0.337, -0.005, 12.654]], "sites_fractional": [["O", 0.4851, 0.6776, 0.1629], ["Nb", 0.7064, 0.8944, 0.0107], ["Mg", 0.6209, 0.1648, 0.9536], ["Mg", 0.0081, 0.8656, 0.4719], ["O", 0.7352, 0.5519, 0.8747], ["O", 0.3687, 0.9271, 0.4355], ["O", 0.9094, 0.2881, 0.179], ["Nb", 0.6162, 0.4645, 0.5811], ["O", 0.9919, 0.1652, 0.4483], ["Nb", 0.8781, 0.8937, 0.6942], ["O", 0.2393, 0.3718, 0.5258], ["O", 0.214, 0.7368, 0.782], ["Nb", 0.8032, 0.1056, 0.7851], ["O", 0.4718, 0.1059, 0.9718], ["O", 0.7152, 0.4127, 0.4877], ["O", 0.8177, 0.2857, 0.3519], ["O", 0.355, 0.8696, 0.1938], ["Nb", 0.7604, 0.9704, 0.3062], ["O", 0.6578, 0.8835, 0.3873], ["O", 0.0381, 0.3365, 0.6184], ["O", 0.2968, 0.735, 0.3501], ["Nb", 0.9806, 0.2433, 0.3174], ["O", 0.506, 0.7123, 0.3954], ["Nb", 0.1418, 0.6815, 0.3508], ["O", 0.7456, 0.9071, 0.1716], ["Nb", 0.9905, 0.494, 0.9378], ["Nb", 0.3449, 0.4836, 0.4683], ["N", 0.8518, 0.1875, 0.6681], ["O", 0.7083, 0.2221, 0.8305], ["O", 0.2273, 0.0376, 0.2631], ["O", 0.3366, 0.6741, 0.0125], ["O", 0.4765, 0.414, 0.5274], ["O", 0.6602, 0.0877, 0.2517], ["N", 0.6719, 0.7696, 0.9235], ["Nb", 0.1426, 0.7113, 0.6491], ["Nb", 0.3337, 0.0393, 0.9508], ["O", 0.5518, 0.881, 0.0621], ["O", 0.5951, 0.347, 0.9482], ["N", 0.9507, 0.9733, 0.5796], ["Nb", 0.7531, 0.2057, 0.2095], ["O", 0.2368, 0.7763, 0.5532], ["O", 0.9216, 0.2049, 0.876], ["O", 0.9961, 0.125, 0.065], ["Nb", 0.8852, 0.1055, 0.5399], ["Nb", 0.209, 0.7022, 0.9316], ["Nb", 0.1139, 0.0652, 0.1462], ["Nb", 0.9177, 0.2514, 0.0205], ["O", 0.094, 0.1891, 0.247], ["N", 0.3779, 0.5031, 0.3245], ["Nb", 0.2771, 0.9084, 0.3204], ["O", 0.9251, 0.6288, 0.9918], ["O", 0.7698, 0.8108, 0.5814], ["O", 0.1033, 0.5623, 0.6112], ["O", 0.1361, 0.8536, 0.372], ["O", 0.8312, 0.3824, 0.9658], ["Nb", 0.4954, 0.5992, 0.2903], ["Nb", 0.6509, 0.773, 0.4971], ["O", 0.8621, 0.7526, 0.7782], ["N", 0.1317, 0.5652, 0.9229], ["O", 0.6757, 0.3366, 0.2171], ["O", 0.0206, 0.7878, 0.6338], ["O", 0.0466, 0.9183, 0.1517], ["O", 0.2875, 0.063, 0.8231], ["Nb", 0.9759, 0.7816, 0.0832], ["O", 0.6302, 0.6151, 0.5674], ["Nb", 0.3897, 0.7585, 0.4964], ["O", 0.1819, 0.5471, 0.4181], ["O", 0.1046, 0.7802, 0.9975], ["O", 0.029, 0.3784, 0.3903], ["O", 0.9214, 0.9919, 0.8045], ["O", 0.8762, 0.7165, 0.1879], ["N", 0.8658, 0.8405, 0.0035], ["O", 0.7478, 0.9798, 0.6991], ["O", 0.6495, 0.4147, 0.716], ["O", 0.7711, 0.0616, 0.4499], ["O", 0.9525, 0.4501, 0.8038], ["Nb", 0.7997, 0.6988, 0.9], ["Nb", 0.7025, 0.3889, 0.8691], ["Mg", 0.9607, 0.3019, 0.7445], ["O", 0.998, 0.6928, 0.4212], ["O", 0.2193, 0.082, 0.0483], ["O", 0.0333, 0.3658, 0.0176], ["O", 0.5217, 0.8147, 0.5681], ["O", 0.3356, 0.8781, 0.9703], ["N", 0.3711, 0.6133, 0.5498], ["O", 0.0953, 0.6707, 0.2166], ["Nb", 0.8656, 0.6999, 0.3319], ["Nb", 0.4213, 0.8015, 0.0847], ["O", 0.8497, 0.5282, 0.3135], ["Nb", 0.7401, 0.4222, 0.3381], ["O", 0.7077, 0.0187, 0.9243], ["Nb", 0.101, 0.4258, 0.5232], ["O", 0.8697, 0.1001, 0.2699], ["O", 0.7592, 0.1892, 0.0598], ["O", 0.7316, 0.6869, 0.3906], ["O", 0.6125, 0.5096, 0.3101], ["O", 0.8789, 0.8641, 0.3582]]}, "run_times": ["r²SCAN and HSE06 on the channel's crystal in our DFT code (4 atoms): 11 s on 16 vCPUs (Intel Xeon).", "melt, quench and vibrations of the glass with PET-MAD, 6 runs (97 atoms): 2,249 to 3,621 s each on 4 vCPUs (AMD EPYC).", "r²SCAN relaxation of the glass in our DFT code, 6 runs (97 atoms): 188 to 632 s each on 16 vCPUs (Intel Xeon).", "levels of the glass in our DFT code, once with HSE06 and twice with dielectric-dependent PBE0, 6 runs (97 atoms): 363 to 1,350 s each on 16 vCPUs (Intel Xeon).", "melt and quench of the insulator on the channel with PET-MAD, 10 runs (284 atoms): 697 to 2,693 s each on 16 vCPUs (AMD EPYC, Intel Xeon).", "r²SCAN relaxation of the stack in our DFT code, 10 runs (374 atoms): 374 to 1,761 s each on 16 vCPUs (Intel Xeon)."]}